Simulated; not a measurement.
{"formula": "BaPd2As2", "space_group": "I4/mmm", "property": "plasma frequency and Fermi velocity", "method": {"name": "r²SCAN", "program": "The DFT code and BoltzTraP2 26.3.1", "known_error": "In our tests on 28 metals, its plasma frequencies missed the measured ones by 13% in the median and were mostly too high, most of all in the magnets Fe and FeSn, at 1.7 and 2.6 times the measured."}, "notes": ["BoltzTraP2 interpolated the bands from 13427 irreducible k-points. The sums over the Fermi surface are at 300 K, without spin–orbit coupling. The plasma frequency is Drude's, unscreened. All electrons are taken to have one mean free path λ, which isn't calculated. Correlations that make electrons heavier are left out."], "structure": {"cell": {"a": 4.527, "c": 20.709}, "sites": [["Ba", "4e", 0, 0, 0.1239], ["Pd", "4c", 0, 0.5, 0], ["Pd", "4e", 0, 0, 0.3053], ["As", "4d", 0, 0.5, 0.25], ["As", "4e", 0, 0, 0.4334]], "relaxed_in": "r²SCAN", "starting_structure": "a calculated one from the Materials Project"}, "values": {"plasma_frequency_eV": 4.09, "rms_fermi_velocity_1e5_m_per_s": 6.03, "resistivity_times_mean_free_path_1e-16_ohm_m2": 19.1, "lowest_plasma_frequency_eV": 2.37, "highest_plasma_frequency_eV": 4.72, "resistivity_times_mean_free_path_along_best_axis_1e-16_ohm_m2": 14.7, "resistivity_times_mean_free_path_along_worst_axis_1e-16_ohm_m2": 48.8}, "ground_state": {"method": "r²SCAN", "program": "dft", "energy_above_hull_meV_per_atom": 0, "magnetic_order": "none"}, "notes_on_the_results": {"notes": ["The plasma frequency is 4.72 eV in the ab plane and 2.37 along c, with a root mean square of 4.09.", "The resistivity times λ is 14.7 × 10⁻¹⁶ Ω m² in the ab plane and 48.8 along c, with a harmonic mean of 19.1."]}, "run_times": {"this_property": ["r²SCAN single point with band energies (10 atoms, 243 k-points, bands at 48 k-points): 16 s on 4 vCPUs (AMD EPYC).", "r²SCAN single point with band energies, 25 runs (10 atoms, 243 k-points): from 7 s (bands at 244 k-points) to 46 s (bands at 1,124 k-points) on 16 vCPUs (AMD EPYC), summing to 12 min.", "BoltzTraP2, band interpolation and Boltzmann transport, 5 runs (10 atoms, 5 bands): from 6 s (48 irreducible k-points) to 23 s (1,624 irreducible k-points) on 4 vCPUs (AMD EPYC), summing to 59 s.", "BoltzTraP2, band interpolation and Boltzmann transport, 2 runs (10 atoms, 5 bands): 99 s (4,499 irreducible k-points) and 15 min (13,427 irreducible k-points) on 32 vCPUs.", "Together these used 12 vCPU-hours."]}}